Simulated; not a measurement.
{"formula": "Mg2Pt3Cu2", "space_group": "Cmmm", "property": "Bader charges", "method": {"name": "r²SCAN, with Bader's analysis of the density", "program": "our DFT code", "known_error": "In our tests on over 100 crystals, our DFT code's and VASP's mean charges of an element differed by 0.01 e in the median, and by about 0.3 e at most, in perchlorates, where our DFT code's match a calculation with all the electrons."}, "notes": ["Sites are numbered by element in the order of the structure's list, and are given only where an element's atoms differ by 0.05 e or more.", "A Bader charge is not an oxidation state: in a salt it's usually smaller, and in an alloy it also counts how the atoms share the space.", "Our own script averages the atoms' charges, and gives any maximum of the density on a bond between two like atoms of a non-metal or metalloid to those atoms.", "Electrons between the atoms, as in an electride, count as an atom's unless the density has a maximum there.", "The values leave out spin–orbit coupling."], "values": {"mean_charges_e": {"Mg": 1.61, "Pt": -1.19, "Cu": 0.16}, "charges_of_unlike_sites_e": {"Pt1": -1.55, "Pt2": -1.0}, "mean_basin_volumes_Å3": {"Mg": 5.2, "Pt": 22.8, "Cu": 11.2}}, "structure": {"cell": {"a": 3.864, "b": 18.561, "c": 2.827}, "sites": [["Mg", "4i", 0, 0.0778, 0], ["Pt", "2c", 0.5, 0, 0.5], ["Pt", "4j", 0, 0.3456, 0.5], ["Cu", "4i", 0, 0.2159, 0]], "relaxed_in": "r²SCAN", "starting_structure": "a calculated one from the Alexandria database"}, "ground_state": {"method": "r²SCAN", "program": "our DFT code", "energy_above_hull_meV_per_atom": 105, "magnetic_order": "none"}, "run_times": {"this_property": ["Our DFT code, r²SCAN single point with Bader charges (7 atoms, 832 k-points): 51 s on 4 vCPUs (Intel Xeon)."]}}